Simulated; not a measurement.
{"formula": "Rb2HgI2F2", "space_group": "I4/mmm", "property": "refractive index and optical absorption", "method": {"name": "r²SCAN with spin–orbit coupling, by independent particles, with the shift that would give HSE06's gap without the coupling, and without excitons, local fields or phonons", "program": "dft", "known_error": "In our tests it missed 15 measured gaps of compounds of Tl, Pb or Bi by 0.4 eV on average, mostly too low, and eight refractive indices were 4% too high."}, "notes": ["Each transition is smeared by 0.1 eV, which limits how well an onset is placed.", "The onsets share the error of HSE06's gap. In our tests on 150 semiconductors to which it gave 1 to 4 eV, HSE06 missed the measured gap by 0.3 eV on average, and was up to about 1 eV too narrow in ionic ones.", "The remaining notes are on the crystal's structure and ground state.", "The gap of a halide in r²SCAN+rVV10 is typically 25 to 35% too narrow, by our tests.", "With spin–orbit coupling a gap in r²SCAN+rVV10 is usually too narrow, so it needn't be nearer the real one than the gap without."], "structure": {"cell": {"a": 4.913, "c": 16.689}, "sites": [["Rb", "4e", 0, 0, 0.3978], ["Hg", "2a", 0, 0, 0], ["I", "4e", 0, 0, 0.1665], ["F", "4c", 0, 0.5, 0]], "relaxed_in": "r²SCAN+rVV10", "starting_structure": "a calculated one from the Alexandria database"}, "values": {"refractive_index_at_long_wavelengths": 1.88, "electronic_permittivity": 3.55, "refractive_index_at_589_nm": 1.95, "refractive_index_at_589_nm_by_polarisation": {"across c": 1.83, "along c": 2.18}, "birefringence_at_long_wavelengths": 0.28, "birefringence_at_589_nm": 0.346, "abbe_number": 15, "onset_of_direct_absorption_at_1_per_μm_eV": 3.21, "onset_above_band_gap_eV": 0.35, "onset_of_direct_absorption_at_10_per_μm_eV": 3.97, "direct_absorption_at_589_nm_per_μm": 0, "efficiency_of_an_ideal_solar_cell_0.5_μm_thick_by_direct_absorption_percent": 3.4}, "ground_state": {"method": "r²SCAN+rVV10", "program": "dft", "energy_above_hull_meV_per_atom": 0, "magnetic_order": "none"}, "notes_on_the_results": {"notes": ["Every transition is moved up by 0.67 eV, which without the coupling would make the least direct gap 3.22 eV, as in HSE06. The coupling narrows r²SCAN's least direct gap by 0.29 eV, to 2.26 eV, which the shift makes 2.93 eV. It narrows r²SCAN's band gap by 0.22 eV, and the same change turns the 3.08 eV in HSE06 into 2.86 eV.", "Some polarisation reaches 1 per μm at 3.08 eV, and at 3.26 eV all of them do, a spread of 0.18 eV. By axis, it is first reached at 3.08 eV across c and 3.26 eV along c.", "Up to 10 eV, the mean ε₂, smoothed by 0.1 eV, has peaks of 2.3 at 5.0 eV, 2.6 at 6.6 eV and 4.8 at 7.9 eV.", "Sunlight (AM1.5G) offers 2.6 mA/cm² above the band gap of 2.86 eV, of which a film 500 nm thick on a mirror, with no reflection at its front, absorbs 1.5 by direct transitions. With only the radiative loss of a perfect absorber with that gap, a film's efficiency would be 3.4%.", "Without the coupling, by the same functional and shift, absorption would reach 1 per μm at 3.33 eV, which is 0.25 eV above its band gap of 3.08 eV; the spread between polarisations would be 0.34 eV; the index at 589 nm would be 1.94; the Abbe number would be 17.1; a film's efficiency would be 1.9%.", "HSE06's own gap with the coupling is 2.75 eV, where this spectrum takes 2.86."]}, "run_times": {"this_property": ["r²SCAN single point, 2 runs (7 atoms): 7 s (243 k-points) and 9 s (75 k-points) on 4 vCPUs (Intel Xeon).", "r²SCAN single point with band energies, 2 runs (7 atoms, 75 k-points): 10 s (bands at 22 k-points) and 13 s (bands at 50 k-points) on 4 vCPUs (Intel Xeon).", "HSE06 single point with band energies (7 atoms, 75 k-points, bands at 5 k-points): 25 s on 16 vCPUs (Intel Xeon).", "r²SCAN+SOC single point with band energies (7 atoms, 75 k-points, with a search for the band edges over many further k-points): 16 s on 16 vCPUs (Intel Xeon).", "r²SCAN+SOC single point with independent-particle optics (7 atoms, 64 k-points, 8,000-point k-mesh for the optics, 160 bands): 2.8 min on 16 vCPUs (AMD EPYC).", "r²SCAN single point with independent-particle optics (7 atoms, 64 k-points, 8,000-point k-mesh for the optics, 80 bands): 59 s on 16 vCPUs (Intel Xeon).", "r²SCAN single point with independent-particle optics (7 atoms, 100 k-points, 50-point k-mesh for the optics, 80 bands, k·p interpolation between the k-points): 54 s on 4 vCPUs (Intel Xeon).", "Together these used 78 vCPU-minutes."]}}